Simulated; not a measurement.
{"formula": "BaPd2GeSe4", "space_group": "I-42m", "property": "plasma frequency and Fermi velocity", "method": {"name": "r²SCAN+rVV10", "program": "The DFT code and BoltzTraP2 26.3.1", "known_error": "In our tests on 28 metals, its plasma frequencies missed the measured ones by 13% in the median and were mostly too high, most of all in the magnets Fe and FeSn, at 1.7 and 2.6 times the measured."}, "notes": ["BoltzTraP2 interpolated the bands from 268 irreducible k-points. The sums over the Fermi surface are at 300 K, without spin–orbit coupling. The plasma frequency is Drude's, unscreened. All electrons are taken to have one mean free path λ, which isn't calculated. Correlations that make electrons heavier are left out."], "values": {"plasma_frequency_eV": 1.87, "rms_fermi_velocity_1e5_m_per_s": 4.02, "resistivity_times_mean_free_path_1e-16_ohm_m2": 58.3, "lowest_plasma_frequency_eV": 1.65, "highest_plasma_frequency_eV": 1.97, "resistivity_times_mean_free_path_along_best_axis_1e-16_ohm_m2": 54.1, "resistivity_times_mean_free_path_along_worst_axis_1e-16_ohm_m2": 68.8}, "structure": {"cell": {"a": 6.881, "c": 8.168}, "sites": [["Ba", "2a", 0, 0, 0], ["Pd", "4d", 0, 0.5, 0.25], ["Ge", "2b", 0, 0, 0.5], ["Se", "8i", 0.1981, 0.1981, 0.3234]], "relaxed_in": "r²SCAN+rVV10", "starting_structure": "a calculated one from the Alexandria database"}, "ground_state": {"method": "r²SCAN+rVV10", "program": "dft", "energy_above_hull_meV_per_atom": 118, "magnetic_order": "none"}, "notes_on_the_results": {"notes": ["The plasma frequency is 1.97 eV in the ab plane and 1.65 along c, with a root mean square of 1.87. On their own k-mesh, these sums have 0.20 states per eV and atom at the Fermi level.", "The resistivity times λ is 54.1 × 10⁻¹⁶ Ω m² in the ab plane and 68.8 along c, with a harmonic mean of 58.3."]}, "run_times": {"this_property": ["r²SCAN+rVV10 single point with band energies (8 atoms, 6×6×6 k-mesh, bands at 46 k-points): 59 s on 4 vCPUs (Intel Xeon).", "r²SCAN+rVV10 single point with band energies, 4 runs (8 atoms, 6×6×6 k-mesh): from 8 s (bands at 105 k-points) to 46 s (bands at 320 k-points) on 16 vCPUs, summing to 1.7 min.", "BoltzTraP2, band interpolation and Boltzmann transport, 3 runs (8 atoms, 2 bands): from 3 s (46 irreducible k-points) to 4 s (268 irreducible k-points) on 4 vCPUs (AMD EPYC), summing to 10 s.", "Together these used 32 vCPU-minutes."]}}